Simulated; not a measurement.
{"step": "SiH3N(CH3)2* → SiH2N(CH3)2* + H*", "face": "Mo(110)", "about": "Part of a network of reactions for the thermal atomic layer deposition of Mo on itself. The slab was cut from the crystal at rev-vdW-DF2's lattice (a = 3.149 Å), and is 6.7 Å thick, with its lowest 50% of atoms held. In rev-vdW-DF2's tests of this slab with Cl, CO and an adatom, a finer k-mesh than the energies' moved an energy of adsorption by up to 0.03 eV (1.5%), a wider cell (where the site was the same) by 0.02 eV (0.8%), and more held layers by 0.02 eV (0.9%), where the percentages are of those energies' mean size. ", "method": "Plane-wave PAW DFT in our DFT code. rev-vdW-DF2 made the structures and vibrations, from starts that learned potentials proposed, and r²SCAN+rVV10, optB88-vdW and RPBE are single points on those structures. optB88-vdW is close kin to rev-vdW-DF2, so their agreement shows little, and RPBE has no dispersion, so it binds large fragments too weakly. A star marks what is adsorbed. Each fragment is alone in its cell on a clean face, where a film that grows is crowded and rough. Energies are electronic, with no zero-point energy unless they say so. The slab is Mo64, with its lowest 32 atoms held, in a cell of 1.12 nm² by 25 Å, with a dipole correction. Its k-mesh is 2×2 shifted for structures and 3×3 for energies, which are extrapolated from a Gaussian smearing of 0.2 eV. Each energy had a search for lower electronic states. rev-vdW-DF2's also tested for a magnet, and the other methods have spin only where it found one. Wavenumbers are with the slab held still, so by the reduced mass the stretch of a bond to one of its atoms is too low, by up to about half where that atom is much the lighter. Reactants and products are each at their lowest found, and apart, from runs that aren't among those timed here. For a metal complex that any cycle doses, a whole silane, H2, O2, O3 and N2O, that is only among the forms in which it lands from the gas. Free molecules and solids were relaxed in rev-vdW-DF2 too, in cells and meshes of their own, and each method has one cutoff for them and the slab. Atoms count as bonded within 1.22 times the sum of their covalent radii plus 0.1 Å, and hollows of different stacking aren't told apart.", "search": "The learned potential PET-MAD began 18 scans and 40 guesses with the bonds half made, and refined the lowest, which it also tried at 24 other places. Another learned potential climbed from 32 copies of the lowest tops. DFT tried 1 of the lowest paths, and a lower one may exist. Moves between sites and conformers are taken to be faster than the step. One calculator jumped between all these structures, which is the likely cause of any warning on its trajectory's energy.", "known_errors": ["Against 15 barriers of small molecules on Ru, Rh, Ir and NiAl, derived from measurements (three are those of functionals that match molecular beams, one of them RPBE), the mean absolute error was 0.41 eV (46% of the mean size) in rev-vdW-DF2, 0.50 (55%) in r²SCAN+rVV10, 0.35 (39%) in optB88-vdW and 0.16 (18%) in RPBE. On average rev-vdW-DF2 put the 7 from the gas 0.56 eV (77%) too low, the 5 splittings on the surface 0.29 eV (31%) too low and the 3 recombinations 0.28 eV (22%) too high. In rev-vdW-DF2, 29 differences between them of over 0.2 eV (0.87 on average) were 58% off, and 86% had the right sign. So rev-vdW-DF2 missed our pass mark (0.2 eV and 25%, with differences under 50% off and 85% right in sign). RPBE met it. Trends between faces are barely tested. No measured case had a halogen, a precursor or a large ligand, or was on Mo or a silicide.", "A random 162 steps were searched again on PET-MAD alone, about three times as hard and from another seed. In rev-vdW-DF2 its top was over 0.1 eV lower (about 14% of a typical barrier) in 24, and that much higher in 11. Only 10 of the lower ones were converged saddles that lead to the products, and those were at most 0.5 eV lower.", "As a test of the program alone, VASP made r²SCAN+rVV10 single points on the same structures for 1099 steps of smaller fragments without spin. Its barriers differed from our DFT code's by a mean 0.004 eV (0.6% of their mean size), and by at most 0.03."], "outcome": "The top is a saddle that was converged on DFT's forces, with a negative curvature along its mode. DFT relaxations from its two sides gave the structures before and after it. Those could stop at 0.05 eV/Å, so either may be a shelf and no true minimum.", "top_above_the_reactants_eV": {"rev-vdW-DF2": 0.04, "r²SCAN+rVV10": 0.04, "optB88-vdW": 0.05, "RPBE": 0.06, "range": "0.02 eV, of values near zero (0.01 eV without RPBE)"}, "top_above_the_free_molecule_eV": {"rev-vdW-DF2": -2.96, "r²SCAN+rVV10": -3.3, "optB88-vdW": -2.82, "RPBE": -1.69, "range": "1.61 eV, 60% of their mean size (0.48 eV without RPBE)", "signs": "agree"}, "reaction_energy_eV": {"rev-vdW-DF2": -0.31, "r²SCAN+rVV10": -0.32, "optB88-vdW": -0.31, "RPBE": -0.29, "range": "0.03 eV, 10% of their mean size (0.01 eV without RPBE)", "signs": "agree"}, "rates": {"about": "By transition-state theory, at kT/h over the highest in free energy of the top and the two sides, with no tunnelling, diffusion or count of equivalent paths. Where two fragments meet, a constant is per site, and is to be multiplied by both coverages. The adsorbate's atoms vibrate harmonically on a rigid slab, with imaginary modes and those under 50 cm⁻¹ raised to that, which understates the entropy of what is loosely bound.", "°C": [200, 300, 400], "forward": {"rev-vdW-DF2_zero_point_change_to_the_top_eV": -0.05, "rev-vdW-DF2_prefactor_over_the_top_at_300_°C_per_s": "8.1e+12", "log10_rate_constant_per_s": {"rev-vdW-DF2": [12.9, 12.9, 13.0], "r²SCAN+rVV10": [12.9, 12.9, 13.0], "optB88-vdW": [12.8, 12.9, 12.9], "RPBE": [12.7, 12.8, 12.9], "range": [0.2, 0.1, 0.1], "range_without_RPBE": [0.1, 0.0, 0.1]}}, "backward": {"rev-vdW-DF2_zero_point_change_to_the_top_eV": -0.02, "rev-vdW-DF2_prefactor_over_the_top_at_300_°C_per_s": "6.1e+12", "log10_rate_constant_per_s": {"rev-vdW-DF2": [9.2, 9.8, 10.3], "r²SCAN+rVV10": [9.1, 9.8, 10.2], "optB88-vdW": [9.0, 9.7, 10.2], "RPBE": [9.2, 9.9, 10.3], "range": [0.2, 0.2, 0.1], "range_without_RPBE": [0.2, 0.1, 0.1]}}, "from_the_gas": {"about": "Of an ideal gas that is trapped at every collision, and then either leaves or takes this step, on 15 sites a nm².", "collisions_per_site_and_s_at_10_Pa": [9300.0, 8500.0, 7800.0], "log10_chance_per_collision": {"rev-vdW-DF2": [0.0, 0.0, 0.0], "r²SCAN+rVV10": [0.0, 0.0, 0.0], "optB88-vdW": [0.0, 0.0, 0.0], "RPBE": [0.0, 0.0, 0.0], "range": [0.0, 0.0, 0.0], "range_without_RPBE": [0.0, 0.0, 0.0]}}}, "in_rev-vdW-DF2": {"apart": {"SiH3N(CH3)2*": "N to 1 Mo; Si to 3 Mo; H to 1 Mo (×2)", "SiH2N(CH3)2*": "N to 1 Mo; Si to 3 Mo; H to 1 Mo", "H*": "H to 3 Mo"}, "along_the_path": {"before": {"eV_against_the_top_on_the_structures_mesh": -0.04, "parting_Si10–H12_Å": 1.72, "bonded": "N to 1 Mo; Si to 3 Mo; H to 1 Mo (×2)"}, "top": {"eV_against_the_top_on_the_structures_mesh": 0.0, "parting_Si10–H12_Å": 1.95, "bonded": "N to 1 Mo; Si to 3 Mo; H to 1 Mo (×2)"}, "after": {"eV_against_the_top_on_the_structures_mesh": -0.36, "parting_Si10–H12_Å": 3.25, "bonded": "N to 1 Mo; Si to 3 Mo; H to 1 Mo; H to 3 Mo"}}, "at_the_top": {"bonds_to_the_slab_Å": {"N5–Mo(s)": [2.3], "Si10–Mo(s)": [2.5, 2.6, 2.81], "H11–Mo(s)": [1.86], "H12–Mo(s)": [1.79]}, "own_bonds_Å": {"C1–N5": 1.48, "N5–C6": 1.48, "N5–Si10": 1.86, "Si10–H11": 1.68, "Si10–H13": 1.5}, "bader_charge_e": -0.65, "bader_charges_e": {"C1": 0.3, "N5": -1.34, "C6": 0.3, "Si10": 1.65}, "work_function_eV": {"clean": 4.84, "with_it": 4.24}, "d_band_centre_of_the_bonded_atoms_when_clean_eV": -0.21, "largest_move_of_a_slab_atom_Å": 0.16, "wavenumbers_cm-1": "423i 91 105 149 182 218 237 257 314 338 371 435 525 540 566 649 738 899 1005 1068 1093 1124 1192 1221 1373 1400 1405 1423 1426 1439 1456 1651 2071 2879 2885 2942 2945 2977 3000", "structure_Å": "C1 0.00 0.00 3.13; H2 -0.27 0.15 4.20; H3 0.86 -0.69 3.08; H4 0.31 0.96 2.71; N5 -1.14 -0.57 2.39; C6 -1.53 -1.82 3.08; H7 -0.70 -2.54 3.03; H8 -1.77 -1.61 4.14; H9 -2.42 -2.27 2.60; Si10 -2.55 0.60 2.02; H11 -3.70 -0.62 1.90; H12 -1.16 1.92 1.67; H13 -2.98 1.08 3.38; Mo(s) -0.95 -0.67 0.10; Mo(s) -3.78 -0.55 0.05; Mo(s) -1.94 2.03 0.06"}}, "doubts": ["Some of these results are doubtful; see the notes after them."], "notes_on_the_results": {"doubts": ["On PET-MAD the molecule broke as it landed in 82 of 112 tries, so it probably also has a faster way to split than this one."]}, "run_times": ["a search for a fragment's poses with the learned potential PET-MAD (77 atoms): 808 s on 16 vCPUs (AMD EPYC).", "a search for a step's saddles with the learned potential PET-MAD (77 atoms): 591 s on 16 vCPUs (AMD EPYC).", "rev-vdW-DF2 search for a saddle and its ends in our DFT code, with the learned potential PET-MAD choosing the steps (77 atoms): 559 s on 16 vCPUs (AMD EPYC).", "rev-vdW-DF2 relaxation of a slab in our DFT code (64 atoms): 29 s on 16 vCPUs (AMD EPYC).", "rev-vdW-DF2 single point on a slab in our DFT code, with a search for lower electronic states, 3 runs (64 to 77 atoms): 20 to 448 s each on 16 vCPUs (AMD EPYC, Intel Xeon).", "r²SCAN+rVV10 single point on a slab in our DFT code, with a search for lower electronic states, 2 runs (64 to 77 atoms): 166 to 229 s each on 16 vCPUs (AMD EPYC).", "optB88-vdW single point on a slab in our DFT code, with a search for lower electronic states, 2 runs (64 to 77 atoms): 41 to 72 s each on 16 vCPUs (AMD EPYC).", "RPBE single point on a slab in our DFT code, with a search for lower electronic states, 2 runs (64 to 77 atoms): 45 to 65 s each on 16 vCPUs (AMD EPYC).", "searches for saddles and their ends with a learned potential, and not DFT (77 atoms): 18 s on one shared H100.", "rev-vdW-DF2 force constants of an adsorbate by finite differences in our DFT code, 3 runs (77 atoms): 349 to 635 s each on 16 vCPUs (AMD EPYC)."]}